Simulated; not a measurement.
{"material": "amorphous Ti₀.₇Al₀.₃O₁.₃₅N₀.₃₄ on Si", "family": "amorphous insulators on silicon, germanium and other cubic channels", "design": {"channel": "Si", "host": "Ti", "guest": "Al", "share": 0.3, "nitrogen": 0.2}, "what": "one periodic stack of amorphous Ti₀.₇Al₀.₃O₁.₃₅N₀.₃₄ and Si(001), with two interfaces", "formula": "Al14Ti32N18O74Si88", "method": "A stack is periodic, with two abrupt interfaces on Si(001), and has no native oxide, interlayer, hydrogen or fixed charge. The insulator has just enough extra anions to take the electrons of the faces' cut bonds. The insulator was melted and quenched between the faces by the learned potential PET-MAD, with every mass set to 25 u, under restraints that keep the channel whole, its back bonds free of anions, the anions apart and the film unpolarised. Then r²SCAN relaxed it for up to about eight steps at one k-point, with the channel's inner planes held, and lined up the two sides by the potentials at their atoms. The insulator's edges are medians over 6 cells of the glass alone, which PET-MAD quenched and r²SCAN relaxed. They are from PBE0 with 1/ε∞ of exact exchange, in one snapshot of PET-MAD's zero-point and 300 K vibrations. The channel's edges are HSE06's at r²SCAN's lattice, with the valence edge raised as spin–orbit coupling raises r²SCAN's. The code is our DFT code, but for the channel's lattice and spin–orbit shift and the glass's ε∞, which are VASP's.", "check_against_measurements": {"summary": "This method failed its check, against internal photoemission from one group on 12 channels and photoemission from seven groups on silicon. Between channels, a change in the insulator's conduction edge over the channel's valence edge was 0.68 eV off (root mean square), where 0.5 was allowed and predicting no change gives 0.70. A change of insulator was 0.69 eV off for electrons, against 0.64, and 0.87 for holes, against 0.92. Without silica, both were about twice as far off as predicting no change. Against internal photoemission, the conduction edges of insulators other than silica lay 0.5 eV too low on silicon, on average, and 0.5 eV too high on germanium. Barriers for holes were 0.7 eV too high on average, and Al₂O₃'s and HfO₂'s on silicon 0.9 to 2.3 eV too high. Nine of the alloy channels weren't compared, SiGe among them. The channel's gap, which the barrier for electrons subtracts, is unchecked, as are the density, the permittivity and the bonds.", "properties": {}}, "caveats": ["The potential feels no long-range field, and it sets where the ions near the interface end up, and so the interface's dipole. Melting eight pairs again in r²SCAN moved their mean barriers by up to 0.7 eV, and the standard errors leave that out.", "A stack has a gap if r²SCAN gives it over 0.3 eV at its one k-point. The others are averaged in, and the mean is unsound if they are the majority.", "By our own rule, a cell is partly crystallised if its cations' strongest Bragg peak is over half a perfect crystal's. Glassy ones have 0.15 to 0.4 of it, and some lie between.", "The hybrid's gaps of these glasses can miss those of real films by about 2 eV either way. Silica's is 9.9 eV against a measured 8.9 (Afanas'ev and Stesmans, 2000)."], "against_photoemission": "This very pair wasn't compared. In the check's TiO₂ on Si, the barrier for holes is 1.13 eV above one group's measured value. Nitrogen moves the valence edge, and this design may miss by another amount.", "this_stack": {"electron_barrier_ev": null, "hole_barrier_ev": null, "r2scan_gap_at_one_k_point_ev": 0.085}, "mean_of_all_stacks": {"electron_barrier_ev": null, "hole_barrier_ev": null, "percent_with_a_gap": 0.0}, "partly_crystallised": false, "strongest_bragg_peak_of_the_cations": 0.357, "mean_atom_of_the_channel_faces": {"bonds_to_insulator_anions": 2.0, "bonds_to_insulator_cations": 0.125, "bonds_along_the_face": 0.0, "share_with_under_four_bonds": 0.0}, "largest_force_left_ev_angstrom": 0.116, "quench_ps": 13.8, "structure_from_learned_potential": {"lattice_angstrom": [[10.88, 0.0, 0.0], [0.0, 10.88, 0.0], [0.0, 0.0, 30.098]], "sites_fractional": [["Si", 0.0172, 0.0332, 0.4605], ["Si", 0.2406, 0.229, 0.4532], ["Si", 0.0381, 0.5136, 0.4558], ["Si", 0.2221, 0.7299, 0.4553], ["Si", 0.5264, 0.0247, 0.4543], ["Si", 0.732, 0.2349, 0.4492], ["Si", 0.5361, 0.5243, 0.4545], ["Si", 0.7367, 0.7337, 0.4456], ["Si", 0.1369, 0.3751, 0.4075], ["Si", 0.3781, 0.1206, 0.408], ["Si", 0.1147, 0.876, 0.4118], ["Si", 0.3757, 0.6263, 0.4119], ["Si", 0.6258, 0.3785, 0.4057], ["Si", 0.8802, 0.1269, 0.4082], ["Si", 0.6239, 0.8786, 0.4058], ["Si", 0.8846, 0.6161, 0.4085], ["Si", 0.0031, 0.2541, 0.3627], ["Si", 0.2476, 0.9954, 0.364], ["Si", 0.9989, 0.751, 0.3629], ["Si", 0.2568, 0.5027, 0.3627], ["Si", 0.498, 0.2507, 0.3621], ["Si", 0.7539, 0.002, 0.362], ["Si", 0.4964, 0.7507, 0.3629], ["Si", 0.7546, 0.4998, 0.3615], ["Si", 0.125, 0.125, 0.3163], ["Si", 0.375, 0.375, 0.3163], ["Si", 0.125, 0.625, 0.3163], ["Si", 0.375, 0.875, 0.3163], ["Si", 0.625, 0.125, 0.3163], ["Si", 0.875, 0.375, 0.3163], ["Si", 0.625, 0.625, 0.3163], ["Si", 0.875, 0.875, 0.3163], ["Si", 0.0, 0.0, 0.2711], ["Si", 0.25, 0.25, 0.2711], ["Si", 0.0, 0.5, 0.2711], ["Si", 0.25, 0.75, 0.2711], ["Si", 0.5, 0.0, 0.2711], ["Si", 0.75, 0.25, 0.2711], ["Si", 0.5, 0.5, 0.2711], ["Si", 0.75, 0.75, 0.2711], ["Si", 0.125, 0.375, 0.2259], ["Si", 0.375, 0.125, 0.2259], ["Si", 0.125, 0.875, 0.2259], ["Si", 0.375, 0.625, 0.2259], ["Si", 0.625, 0.375, 0.2259], ["Si", 0.875, 0.125, 0.2259], ["Si", 0.625, 0.875, 0.2259], ["Si", 0.875, 0.625, 0.2259], ["Si", 0.0, 0.25, 0.1807], ["Si", 0.25, 0.0, 0.1807], ["Si", 0.0, 0.75, 0.1807], ["Si", 0.25, 0.5, 0.1807], ["Si", 0.5, 0.25, 0.1807], ["Si", 0.75, 0.0, 0.1807], ["Si", 0.5, 0.75, 0.1807], ["Si", 0.75, 0.5, 0.1807], ["Si", 0.125, 0.125, 0.1356], ["Si", 0.375, 0.375, 0.1356], ["Si", 0.125, 0.625, 0.1356], ["Si", 0.375, 0.875, 0.1356], ["Si", 0.625, 0.125, 0.1356], ["Si", 0.875, 0.375, 0.1356], ["Si", 0.625, 0.625, 0.1356], ["Si", 0.875, 0.875, 0.1356], ["Si", 0.9957, 0.0037, 0.0904], ["Si", 0.2494, 0.2458, 0.0888], ["Si", 0.9981, 0.5008, 0.0898], ["Si", 0.246, 0.7516, 0.0894], ["Si", 0.4937, 0.0051, 0.0899], ["Si", 0.7468, 0.2529, 0.0879], ["Si", 0.4977, 0.5009, 0.0894], ["Si", 0.7495, 0.7513, 0.093], ["Si", 0.119, 0.3711, 0.0452], ["Si", 0.3662, 0.1153, 0.0396], ["Si", 0.1162, 0.8756, 0.0454], ["Si", 0.3662, 0.6233, 0.0442], ["Si", 0.6189, 0.3761, 0.0412], ["Si", 0.8711, 0.1257, 0.0431], ["Si", 0.6205, 0.8737, 0.0505], ["Si", 0.8731, 0.6317, 0.0472], ["Si", 0.0209, 0.2266, 0.9976], ["Si", 0.2148, 0.0023, 0.9934], ["Si", 0.9676, 0.7798, 0.0001], ["Si", 0.2541, 0.4804, 0.9998], ["Si", 0.4623, 0.2743, 0.9977], ["Si", 0.7529, 0.9793, 0.0035], ["Si", 0.5152, 0.7348, 0.0049], ["Si", 0.7269, 0.5348, 0.0026], ["O", 0.7838, 0.2948, 0.495], ["Ti", 0.0164, 0.1202, 0.5649], ["O", 0.8017, 0.5128, 0.9561], ["O", 0.7406, 0.5084, 0.7201], ["Ti", 0.2729, 0.3319, 0.7985], ["O", 0.6677, 0.0405, 0.9644], ["O", 0.4968, 0.7856, 0.7316], ["N", 0.0033, 0.7334, 0.9462], ["Ti", 0.8031, 0.7868, 0.6383], ["O", 0.1603, 0.893, 0.8388], ["O", 0.8745, 0.9302, 0.7941], ["Ti", 0.5281, 0.8553, 0.9068], ["O", 0.1261, 0.3643, 0.6661], ["O", 0.5035, 0.2235, 0.9492], ["O", 0.9311, 0.1563, 0.7011], ["Ti", 0.1809, 0.7088, 0.8222], ["O", 0.6282, 0.3884, 0.6307], ["Ti", 0.0501, 0.9391, 0.7905], ["N", 0.132, 0.6213, 0.4818], ["O", 0.8801, 0.3997, 0.6676], ["N", 0.048, 0.754, 0.7807], ["O", 0.3339, 0.7065, 0.7961], ["O", 0.9742, 0.7969, 0.6595], ["N", 0.8506, 0.786, 0.5803], ["O", 0.9809, 0.5051, 0.8886], ["Al", 0.0513, 0.9012, 0.6219], ["O", 0.1388, 0.541, 0.8152], ["O", 0.5232, 0.0575, 0.6128], ["N", 0.151, 0.3017, 0.8434], ["Ti", 0.2538, 0.8165, 0.5532], ["O", 0.2498, 0.655, 0.5686], ["Al", 0.3725, 0.7076, 0.7018], ["O", 0.8009, 0.8075, 0.4863], ["O", 0.4678, 0.8052, 0.96], ["O", 0.6592, 0.846, 0.8118], ["O", 0.5602, 0.7946, 0.5678], ["O", 0.3985, 0.4429, 0.8176], ["Ti", 0.3524, 0.0265, 0.6329], ["N", 0.0286, 0.9491, 0.7268], ["O", 0.5507, 0.2374, 0.8561], ["O", 0.5572, 0.6101, 0.7911], ["O", 0.9322, 0.3911, 0.7745], ["O", 0.7128, 0.1763, 0.6423], ["O", 0.4555, 0.9813, 0.7892], ["O", 0.3766, 0.4209, 0.6489], ["O", 0.4355, 0.9855, 0.6903], ["O", 0.1039, 0.8624, 0.5696], ["N", 0.4885, 0.2911, 0.5713], ["O", 0.5405, 0.0152, 0.8833], ["Ti", 0.8426, 0.0416, 0.7395], ["Ti", 0.8978, 0.1867, 0.9002], ["N", 0.9166, 0.2575, 0.5804], ["O", 0.619, 0.6338, 0.9889], ["Al", 0.8396, 0.6121, 0.5807], ["O", 0.7058, 0.9968, 0.55], ["O", 0.1033, 0.0995, 0.7959], ["Al", 0.4054, 0.5688, 0.7799], ["N", 0.8999, 0.818, 0.867], ["Ti", 0.561, 0.3952, 0.8399], ["Ti", 0.1198, 0.5329, 0.5428], ["Ti", 0.8004, 0.4215, 0.9048], ["O", 0.1315, 0.131, 0.4653], ["O", 0.3549, 0.9271, 0.5823], ["Al", 0.8175, 0.2966, 0.7996], ["Ti", 0.8686, 0.2056, 0.6404], ["Ti", 0.3944, 0.1226, 0.7287], ["Al", 0.0818, 0.5999, 0.9214], ["O", 0.424, 0.6917, 0.6469], ["O", 0.003, 0.5836, 0.705], ["O", 0.7555, 0.4924, 0.5526], ["O", 0.6358, 0.6345, 0.4639], ["Ti", 0.0508, 0.4982, 0.6481], ["Ti", 0.4502, 0.0952, 0.8364], ["Ti", 0.3416, 0.5468, 0.6129], ["Ti", 0.7664, 0.9201, 0.8532], ["O", 0.7128, 0.9644, 0.7174], ["O", 0.4849, 0.9831, 0.5036], ["Al", 0.6964, 0.5495, 0.7744], ["O", 0.5027, 0.5644, 0.5866], ["O", 0.306, 0.275, 0.4991], ["Ti", 0.0656, 0.759, 0.7155], ["Al", 0.7303, 0.4768, 0.6611], ["N", 0.7515, 0.2705, 0.9268], ["Al", 0.8974, 0.7502, 0.8101], ["O", 0.3661, 0.5553, 0.7242], ["O", 0.6508, 0.4729, 0.8803], ["O", 0.3369, 0.1849, 0.6223], ["N", 0.9947, 0.5402, 0.5873], ["N", 0.8856, 0.3069, 0.8555], ["O", 0.2242, 0.7695, 0.7108], ["Ti", 0.0294, 0.4221, 0.8357], ["Ti", 0.5438, 0.9547, 0.5606], ["O", 0.2812, 0.818, 0.4941], ["Ti", 0.5035, 0.8118, 0.7986], ["O", 0.693, 0.8189, 0.9053], ["O", 0.7773, 0.0682, 0.8816], ["O", 0.5204, 0.4608, 0.503], ["Ti", 0.3073, 0.2714, 0.5605], ["O", 0.1651, 0.6982, 0.8838], ["N", 0.0133, 0.4318, 0.5044], ["N", 0.2081, 0.9257, 0.9436], ["O", 0.243, 0.4282, 0.5712], ["O", 0.2055, 0.5753, 0.6552], ["O", 0.2299, 0.3753, 0.7456], ["Ti", 0.8333, 0.906, 0.5328], ["Al", 0.9037, 0.4666, 0.724], ["Ti", 0.0869, 0.0728, 0.6878], ["O", 0.3608, 0.3807, 0.9864], ["O", 0.1746, 0.1631, 0.5616], ["O", 0.6347, 0.8316, 0.65], ["O", 0.681, 0.3922, 0.7958], ["N", 0.7383, 0.6252, 0.6322], ["N", 0.9586, 0.0192, 0.5135], ["Al", 0.574, 0.8992, 0.6977], ["O", 0.9809, 0.266, 0.9474], ["Al", 0.2651, 0.441, 0.692], ["O", 0.3116, 0.0986, 0.8656], ["Ti", 0.5781, 0.4334, 0.5596], ["O", 0.4808, 0.2227, 0.6958], ["Al", 0.8485, 0.7926, 0.9258], ["Ti", 0.6311, 0.1506, 0.9204], ["Ti", 0.1061, 0.8663, 0.904], ["O", 0.8219, 0.6214, 0.7955], ["O", 0.3838, 0.2039, 0.7878], ["O", 0.2368, 0.1298, 0.7108], ["Ti", 0.149, 0.1257, 0.8528], ["Ti", 0.8781, 0.3725, 0.5363], ["O", 0.1833, 0.5284, 0.9564], ["N", 0.8503, 0.8752, 0.9799], ["O", 0.7852, 0.1568, 0.776], ["O", 0.1858, 0.963, 0.6497], ["Al", 0.567, 0.7023, 0.6161], ["O", 0.4602, 0.7888, 0.8593], ["O", 0.1282, 0.1249, 0.9891], ["N", 0.9789, 0.0569, 0.6249], ["O", 0.0313, 0.0628, 0.8896], ["Ti", 0.5353, 0.2375, 0.6305], ["O", 0.6305, 0.131, 0.4622]]}, "structure_after_r2scan": {"lattice_angstrom": [[10.88, 0.0, 0.0], [0.0, 10.88, 0.0], [0.0, 0.0, 30.098]], "sites_fractional": [["Si", 0.0222, 0.0349, 0.4584], ["Si", 0.2439, 0.2308, 0.4509], ["Si", 0.0418, 0.5167, 0.4544], ["Si", 0.2266, 0.732, 0.4541], ["Si", 0.5304, 0.026, 0.453], ["Si", 0.7331, 0.2375, 0.4486], ["Si", 0.5382, 0.5271, 0.4527], ["Si", 0.7405, 0.7344, 0.4451], ["Si", 0.1384, 0.3772, 0.4066], ["Si", 0.3805, 0.1198, 0.4071], ["Si", 0.1172, 0.8765, 0.4111], ["Si", 0.378, 0.6278, 0.4112], ["Si", 0.6269, 0.38, 0.4051], ["Si", 0.8816, 0.1291, 0.408], ["Si", 0.6281, 0.88, 0.4058], ["Si", 0.8867, 0.6168, 0.4083], ["Si", 0.0041, 0.2549, 0.3622], ["Si", 0.2485, 0.9961, 0.3632], ["Si", 0.0001, 0.7518, 0.3625], ["Si", 0.2583, 0.5044, 0.3619], ["Si", 0.4994, 0.2513, 0.3616], ["Si", 0.7555, 0.0037, 0.3617], ["Si", 0.4993, 0.7523, 0.3626], ["Si", 0.7557, 0.5011, 0.3611], ["Si", 0.125, 0.125, 0.3163], ["Si", 0.375, 0.375, 0.3163], ["Si", 0.125, 0.625, 0.3163], ["Si", 0.375, 0.875, 0.3163], ["Si", 0.625, 0.125, 0.3163], ["Si", 0.875, 0.375, 0.3163], ["Si", 0.625, 0.625, 0.3163], ["Si", 0.875, 0.875, 0.3163], ["Si", 0.0, 0.0, 0.2711], ["Si", 0.25, 0.25, 0.2711], ["Si", 0.0, 0.5, 0.2711], ["Si", 0.25, 0.75, 0.2711], ["Si", 0.5, 0.0, 0.2711], ["Si", 0.75, 0.25, 0.2711], ["Si", 0.5, 0.5, 0.2711], ["Si", 0.75, 0.75, 0.2711], ["Si", 0.125, 0.375, 0.2259], ["Si", 0.375, 0.125, 0.2259], ["Si", 0.125, 0.875, 0.2259], ["Si", 0.375, 0.625, 0.2259], ["Si", 0.625, 0.375, 0.2259], ["Si", 0.875, 0.125, 0.2259], ["Si", 0.625, 0.875, 0.2259], ["Si", 0.875, 0.625, 0.2259], ["Si", 0.0, 0.25, 0.1807], ["Si", 0.25, 0.0, 0.1807], ["Si", 0.0, 0.75, 0.1807], ["Si", 0.25, 0.5, 0.1807], ["Si", 0.5, 0.25, 0.1807], ["Si", 0.75, 0.0, 0.1807], ["Si", 0.5, 0.75, 0.1807], ["Si", 0.75, 0.5, 0.1807], ["Si", 0.125, 0.125, 0.1356], ["Si", 0.375, 0.375, 0.1356], ["Si", 0.125, 0.625, 0.1356], ["Si", 0.375, 0.875, 0.1356], ["Si", 0.625, 0.125, 0.1356], ["Si", 0.875, 0.375, 0.1356], ["Si", 0.625, 0.625, 0.1356], ["Si", 0.875, 0.875, 0.1356], ["Si", 0.9943, 0.0042, 0.089], ["Si", 0.2485, 0.2458, 0.0887], ["Si", 0.0004, 0.4996, 0.0898], ["Si", 0.2473, 0.7516, 0.089], ["Si", 0.4961, 0.0024, 0.0893], ["Si", 0.7492, 0.2493, 0.0884], ["Si", 0.4964, 0.5016, 0.0905], ["Si", 0.7511, 0.7506, 0.0932], ["Si", 0.1186, 0.3701, 0.0437], ["Si", 0.3685, 0.1169, 0.0399], ["Si", 0.1182, 0.8765, 0.0444], ["Si", 0.3682, 0.6224, 0.0436], ["Si", 0.6179, 0.3731, 0.0449], ["Si", 0.8674, 0.1244, 0.0394], ["Si", 0.6232, 0.8701, 0.0491], ["Si", 0.8784, 0.6337, 0.0473], ["Si", 0.0186, 0.2285, 0.9947], ["Si", 0.2166, 0.0092, 0.9943], ["Si", 0.9728, 0.7788, 0.9985], ["Si", 0.2603, 0.4764, 1.0], ["Si", 0.4681, 0.274, 0.9994], ["Si", 0.7534, 0.9702, 0.9999], ["Si", 0.523, 0.7256, 0.0044], ["Si", 0.7284, 0.5275, 0.0086], ["O", 0.7843, 0.2996, 0.4947], ["Ti", 0.0276, 0.1237, 0.5613], ["O", 0.8093, 0.48, 0.9656], ["O", 0.7499, 0.501, 0.7183], ["Ti", 0.3157, 0.3032, 0.8006], ["O", 0.6598, 0.0093, 0.9586], ["O", 0.5062, 0.7895, 0.7303], ["N", 0.0152, 0.7317, 0.9447], ["Ti", 0.8091, 0.7948, 0.6399], ["O", 0.1826, 0.8912, 0.8383], ["O", 0.8904, 0.9709, 0.7935], ["Ti", 0.5539, 0.8472, 0.9082], ["O", 0.1366, 0.3773, 0.6734], ["O", 0.5175, 0.2233, 0.9514], ["O", 0.9501, 0.1605, 0.697], ["Ti", 0.1987, 0.7252, 0.8249], ["O", 0.6501, 0.3908, 0.6242], ["Ti", 0.0574, 0.9419, 0.7907], ["N", 0.1367, 0.6233, 0.4805], ["O", 0.8941, 0.4032, 0.6652], ["N", 0.0674, 0.7672, 0.7778], ["O", 0.3446, 0.684, 0.7996], ["O", 0.982, 0.808, 0.6597], ["N", 0.8613, 0.7971, 0.5826], ["O", 0.9883, 0.4899, 0.8936], ["Al", 0.059, 0.9039, 0.6193], ["O", 0.0801, 0.5817, 0.8221], ["O", 0.5358, 0.0593, 0.6095], ["N", 0.1716, 0.335, 0.8369], ["Ti", 0.264, 0.8178, 0.5514], ["O", 0.2606, 0.6559, 0.5661], ["Al", 0.3857, 0.7088, 0.7012], ["O", 0.8074, 0.8015, 0.4873], ["O", 0.4807, 0.7912, 0.9577], ["O", 0.6739, 0.8441, 0.805], ["O", 0.5747, 0.7937, 0.5653], ["O", 0.4283, 0.4261, 0.8185], ["Ti", 0.366, 0.0281, 0.6308], ["N", 0.0463, 0.9594, 0.727], ["O", 0.5733, 0.2188, 0.8567], ["O", 0.5694, 0.6059, 0.787], ["O", 0.9464, 0.3881, 0.772], ["O", 0.7314, 0.1755, 0.638], ["O", 0.4431, 0.9469, 0.8015], ["O", 0.3826, 0.4248, 0.6469], ["O", 0.4586, 0.0039, 0.6908], ["O", 0.114, 0.8643, 0.5676], ["N", 0.5006, 0.2942, 0.5686], ["O", 0.5196, 0.007, 0.8866], ["Ti", 0.8586, 0.0476, 0.735], ["Ti", 0.8969, 0.1564, 0.8965], ["N", 0.9304, 0.2624, 0.5775], ["O", 0.6273, 0.6246, 0.9883], ["Al", 0.8518, 0.6207, 0.5807], ["O", 0.714, 0.0015, 0.547], ["O", 0.1178, 0.1071, 0.7973], ["Al", 0.4195, 0.5517, 0.7799], ["N", 0.9284, 0.8045, 0.8606], ["Ti", 0.5923, 0.3804, 0.8459], ["Ti", 0.1287, 0.5352, 0.5418], ["Ti", 0.8397, 0.3964, 0.917], ["O", 0.1339, 0.1353, 0.4647], ["O", 0.3679, 0.9223, 0.5822], ["Al", 0.8348, 0.2885, 0.7962], ["Ti", 0.8869, 0.2119, 0.6369], ["Ti", 0.4122, 0.1512, 0.7193], ["Al", 0.0951, 0.5982, 0.921], ["O", 0.4357, 0.6913, 0.646], ["O", 0.0104, 0.5922, 0.7043], ["O", 0.7683, 0.5047, 0.5506], ["O", 0.6368, 0.6376, 0.4629], ["Ti", 0.0656, 0.5104, 0.6491], ["Ti", 0.4555, 0.0821, 0.8353], ["Ti", 0.3521, 0.5503, 0.6111], ["Ti", 0.7946, 0.9013, 0.8427], ["O", 0.7389, 0.9528, 0.7122], ["O", 0.4879, 0.984, 0.5026], ["Al", 0.7088, 0.5406, 0.7732], ["O", 0.5124, 0.567, 0.5851], ["O", 0.3132, 0.2807, 0.4958], ["Ti", 0.0809, 0.7716, 0.7147], ["Al", 0.7441, 0.4783, 0.6587], ["N", 0.7622, 0.2394, 0.9245], ["Al", 0.9534, 0.6881, 0.8154], ["O", 0.373, 0.5572, 0.7241], ["O", 0.6946, 0.4492, 0.8837], ["O", 0.3423, 0.1807, 0.6173], ["N", 0.008, 0.5499, 0.5875], ["N", 0.922, 0.2719, 0.8504], ["O", 0.2397, 0.775, 0.7092], ["Ti", 0.0301, 0.4204, 0.835], ["Ti", 0.5543, 0.9536, 0.558], ["O", 0.288, 0.8208, 0.4924], ["Ti", 0.5183, 0.7926, 0.801], ["O", 0.7166, 0.8089, 0.8987], ["O", 0.7801, 0.0433, 0.8754], ["O", 0.5239, 0.4644, 0.5017], ["Ti", 0.3187, 0.2748, 0.5568], ["O", 0.1864, 0.698, 0.8855], ["N", 0.0181, 0.4354, 0.5034], ["N", 0.2236, 0.9311, 0.9443], ["O", 0.2514, 0.4295, 0.5693], ["O", 0.2169, 0.5839, 0.6532], ["O", 0.2884, 0.3546, 0.7463], ["Ti", 0.8403, 0.907, 0.5316], ["Al", 0.9155, 0.4684, 0.7223], ["Ti", 0.1037, 0.0764, 0.6843], ["O", 0.3671, 0.378, 0.9851], ["O", 0.1843, 0.1672, 0.5575], ["O", 0.6381, 0.8352, 0.6481], ["O", 0.7003, 0.3871, 0.798], ["N", 0.7488, 0.6309, 0.6319], ["N", 0.9645, 0.0194, 0.5118], ["Al", 0.5877, 0.9012, 0.698], ["O", 0.9784, 0.2717, 0.9435], ["Al", 0.2818, 0.4408, 0.6929], ["O", 0.3105, 0.1509, 0.8514], ["Ti", 0.5895, 0.4378, 0.5569], ["O", 0.505, 0.245, 0.6862], ["Al", 0.8675, 0.7937, 0.9213], ["Ti", 0.6273, 0.1372, 0.9194], ["Ti", 0.1263, 0.8708, 0.9045], ["O", 0.8349, 0.6138, 0.7922], ["O", 0.4379, 0.1836, 0.7803], ["O", 0.2515, 0.1407, 0.7037], ["Ti", 0.1364, 0.1625, 0.8514], ["Ti", 0.8829, 0.3785, 0.5342], ["O", 0.1941, 0.5243, 0.9557], ["N", 0.8599, 0.8752, 0.976], ["O", 0.7847, 0.1676, 0.7646], ["O", 0.196, 0.9632, 0.6477], ["Al", 0.5771, 0.7046, 0.6144], ["O", 0.4942, 0.7655, 0.8613], ["O", 0.1255, 0.1269, 0.9845], ["N", 0.994, 0.0632, 0.6212], ["O", 0.0463, 0.0555, 0.8889], ["Ti", 0.5625, 0.2361, 0.6255], ["O", 0.6318, 0.1342, 0.4622]]}, "definitions": "The barrier for holes is the channel's valence edge less the insulator's, and that for electrons is the insulator's conduction edge less the channel's. By our own rule, the glass's valence edge passes over one filled level for every 20 anions, which in oxides usually puts it 0.2 to 0.7 eV under the highest, and with nitrogen can put it further. Its conduction edge passes over up to as many empty levels that are spread over fewer than ten atoms.", "notes_on_the_results": {"why_null": "Most of this design's stacks have no gap, so charge can cross their interfaces and pin the line-up. The mean barriers are left null, as are those of each stack with no gap."}, "run_times": ["r²SCAN and HSE06 on the channel's crystal in our DFT code (8 atoms): 26 s on 16 vCPUs (Intel Xeon).", "melt, quench and vibrations of the glass with PET-MAD, 6 runs (110 atoms): 1,560 to 2,005 s each on 4 vCPUs (AMD EPYC).", "r²SCAN relaxation of the glass in our DFT code, 6 runs (110 atoms): 157 to 852 s each on 16 vCPUs (AMD EPYC).", "levels of the glass in our DFT code, once with HSE06 and twice with dielectric-dependent PBE0, 6 runs (110 atoms): 272 to 704 s each on 16 vCPUs (AMD EPYC, Intel Xeon).", "melt and quench of the insulator on the channel with PET-MAD, 10 runs (226 atoms): 1,155 to 1,613 s each on 16 vCPUs (AMD EPYC).", "r²SCAN relaxation of the stack in our DFT code, 10 runs (226 atoms): 199 to 655 s each on 16 vCPUs (AMD EPYC, Intel Xeon)."]}